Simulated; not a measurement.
{"formula": "CeNF", "space_group": "R-3m", "property": "effective masses", "method": {"name": "r²SCAN without spin–orbit coupling or phonons, as the bare bands' conductivity masses, averaged over each edge's carriers at 300 K", "program": "The DFT code and BoltzTraP2 26.3.1"}, "notes": ["A carrier's mass is the harmonic mean over directions.", "The distance to the next band is the least at one k-point, among the states within 0.1 eV of the edge.", "Values are capped at 50 mₑ. A heavier mass is only rough, and the interpolation's noise can make it far too light.", "Coordinates of k are in the reciprocal axes of the conventional cell.", "The remaining notes are on the crystal's structure and ground state.", "The gap in r²SCAN is typically 20 to 30% too narrow, by our tests."], "caution": "Some of these results are doubtful; see the notes after them.", "structure": {"cell": {"a": 3.888, "c": 19.833}, "sites": [["Ce", "6c", 0, 0, 0.239], ["N", "6c", 0, 0, 0.1243], ["F", "6c", 0, 0, 0.3696]], "relaxed_in": "r²SCAN", "starting_structure": "a calculated one from the Alexandria database"}, "values": {"electron_mass_mₑ": 22, "electron_masses_by_direction_mₑ": {"in the ab plane": 19, "along c": 33}, "electron_density_of_states_mass_mₑ": 33, "effective_density_of_conduction_states_at_300_K_per_cm3": 4.8e+21, "conduction_bottom_at": "zone-boundary point k = (0, 0.5, 1)", "distance_to_the_next_conduction_band_eV": 0.03, "hole_mass_mₑ": 1.5, "hole_masses_by_direction_mₑ": {"in the ab plane": 1.0, "along c": "over 50"}, "hole_density_of_states_mass_mₑ": 5.5, "effective_density_of_valence_states_at_300_K_per_cm3": 3.2e+20, "valence_top_at": "near k = (0.33, 0.33, 0.25)", "distance_to_the_next_valence_band_eV": 1.06}, "ground_state": {"method": "r²SCAN", "program": "dft", "energy_above_hull_meV_per_atom": 17, "magnetic_order": "none"}, "notes_on_the_results": {"notes": ["Holes, whose edge lies at a point near k = (0.33, 0.33, 0.25): 1.01 mₑ in the ab plane and 4100 along c, with a harmonic mean of 1.51. Their density-of-states mass, with all bands and valleys, is 5.51 mₑ. At the edge's own wavevector, the next band lies 1.42 eV lower. Among the states within 0.1 eV of the edge, that vertical distance falls to about 1.06 eV.", "HSE06 puts the conduction bottom at Γ, so the electrons' masses may differ from these.", "The gap of these bands, 1.14 eV, is well under HSE06's with spin–orbit coupling, 2.03, so their edges may be other states than the real ones, or have other shapes.", "The conduction band may be cerium's 4f, which r²SCAN misplaces.", "The remaining notes are on the crystal's structure and ground state.", "The crystal lies 17 meV per atom above another structure of this formula, one from Alexandria in space group P4/nmm."], "on_the_method": {"known_error": "We have no test on bands as narrow as its electrons', whose masses depend strongly on the functional, and whose real carriers often hop as small polarons."}}, "run_times": {"this_property": ["r²SCAN single point with band energies, 6 runs (6 atoms, 108 k-points): from 6 s (bands at 1 k-point) to 18 s (bands at 320 k-points) on 4 vCPUs (Intel Xeon), summing to 79 s.", "BoltzTraP2, band interpolation and Boltzmann transport (6 atoms, 14 bands, 346 irreducible k-points): 17 s on 4 vCPUs (Intel Xeon).", "Together these used 6.4 vCPU-minutes."]}}